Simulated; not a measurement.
{"formula": "TlInSe2", "space_group": "I4/mcm", "property": "the elastic constants, and the bulk, shear and Young's moduli", "method": {"name": "small strains, starting from the crystal as relaxed in PBEsol", "program": "our DFT code", "run_in": "PBEsol", "as_run": ["Our DFT code strained the relaxed crystal, in PBEsol."], "in_general": "The cell is strained slightly along each independent direction, its atoms are relaxed, and the elastic constants are read from the stresses, in the ground state's own method and magnetic order. The moduli are Hill's means for a dense polycrystal at 0 K. They say how a perfect crystal gives at first, and nothing of when it yields or breaks. Our DFT code, VASP or ABINIT gives the forces and stresses, and our own scripts fit the constants to them. Outside our DFT code they also relax the atoms, and they correct VASP's stress for its cutoff."}, "notes": ["Our DFT code strained the relaxed crystal, in PBEsol."], "structure": {"cell": {"a": 7.986, "c": 6.812}, "sites": [["Tl", "4a", 0, 0, 0.25], ["In", "4b", 0, 0.5, 0.25], ["Se", "8h", 0.1763, 0.6763, 0]], "relaxed_in": "PBEsol", "starting_structure": "a measured one from the Crystallography Open Database"}, "values": {"bulk_modulus_in_GPa": 30, "shear_modulus_in_GPa": 15, "Young's_modulus_in_GPa": 38}, "notes_on_the_results": {"notes": ["Elastic constants in GPa (atoms relaxed under strains of about 1%, x along a and y in the plane of a and b): C₁₁ = 46.3, C₁₂ = 18.0, C₁₃ = 17.5, C₃₃ = 79.1, C₄₄ = 13.1, C₆₆ = 11.9.", "A polycrystal, by Hill's mean: bulk modulus 30.1 GPa, shear modulus 14.9 GPa, Young's modulus 38.4 GPa, Poisson's ratio 0.29."]}, "run_times": {"this_calculation": ["Our DFT code, PBEsol relaxation in a fixed cell for the elastic constants, 4 runs (8 atoms, 11×11×11 k-mesh): from 27 s (4 steps) to 63 s (7 steps) on 16 vCPUs, summing to 2.9 min."]}}